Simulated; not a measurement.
{"formula": "LiScOS", "space_group": "P2_1/c", "property": "refractive index and optical absorption", "method": {"name": "r²SCAN by independent particles, moved to HSE06's gap, without excitons, local fields, phonons or spin–orbit coupling", "program": "dft", "known_error": "In our tests on 54 crystals with direct gaps over 1.2 eV, it missed the refractive index measured below the gap by 3% on average, while Abbe numbers were about a quarter too high, and absorption near the edge was often only half the measured."}, "notes": ["The onsets share the error of HSE06's gap. In our tests on 150 semiconductors to which it gave 1 to 4 eV, HSE06 missed the measured gap by 0.3 eV on average, and was up to about 1 eV too narrow in ionic ones.", "Coordinates of k are in the reciprocal axes of the conventional cell.", "The remaining notes are on the crystal's structure and ground state.", "The gap in r²SCAN is typically 20 to 30% too narrow, by our tests."], "values": {"refractive_index_at_long_wavelengths": 2.14, "electronic_permittivity": 4.59, "refractive_index_at_589_nm": 2.22, "refractive_index_at_589_nm_by_polarisation": {"nearly perpendicular to the bc plane": 2.16, "along b": 2.24, "at 4° from c": 2.25}, "birefringence_at_long_wavelengths": 0.079, "birefringence_at_589_nm": 0.089, "abbe_number": 21, "onset_of_direct_absorption_at_1_per_μm_eV": 4.2, "onset_above_band_gap_eV": 0.25, "onset_of_direct_absorption_at_10_per_μm_eV": 4.56, "direct_absorption_at_589_nm_per_μm": 0, "efficiency_of_an_ideal_solar_cell_0.5_μm_thick_by_direct_absorption_percent": 0.0}, "structure": {"cell": {"a": 6.072, "b": 6.709, "c": 5.939, "beta": 100.35}, "sites": [["Li", "4e", 0.0785, 0.2403, 0.4151], ["Sc", "4e", 0.4785, 0.6229, 0.2744], ["O", "4e", 0.3687, 0.1483, 0.8882], ["S", "4e", 0.212, 0.6003, 0.864]], "relaxed_in": "r²SCAN", "starting_structure": "a calculated one from the Open Quantum Materials Database"}, "ground_state": {"method": "r²SCAN", "program": "dft", "energy_above_hull_meV_per_atom": 65, "magnetic_order": "none"}, "notes_on_the_results": {"notes": ["Every transition is moved up by 0.87 eV, which makes the least direct gap 4.18 eV, as in HSE06. The band gap in HSE06 is 3.94 eV, and without phonons nothing is absorbed between the two.", "The transition across r²SCAN's least direct gap, at a point near k = (0.29, 0, 0.38), is weak: its Kane energy 2|p|²/m is 0.42 eV, as a mean over polarisations. The first transition at that point whose mean Kane energy is 1 eV or more lies 1.40 eV higher.", "Some polarisation reaches 1 per μm at 4.18 eV, and at 4.38 eV all of them do, a spread of 0.20 eV. The first polarisation lies at 41° from c and the last at 22° from a, 81° apart.", "Up to 11 eV, the mean ε₂, smoothed by 0.1 eV, has peaks of 4.4 at 5.2 eV and 7.6 at 6.4 eV."]}, "run_times": {"this_property": ["HSE06 single point with band energies (16 atoms, 24 k-points, bands at 6 k-points): 15 s on 16 vCPUs (Intel Xeon).", "r²SCAN single point with independent-particle optics (16 atoms, 72 k-points, 36-point k-mesh for the optics, 123 bands, k·p interpolation between the k-points): 60 s on 4 vCPUs (Intel Xeon).", "r²SCAN single point with independent-particle optics (16 atoms, 72 k-points, 1 k-point for the optics, 47 empty bands): 23 s on 4 vCPUs (Intel Xeon).", "Together these used 9.5 vCPU-minutes."]}}